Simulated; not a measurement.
{"formula": "Tl4TeSe2", "space_group": "Cmcm", "property": "relaxed structure and formation energy", "method": {"name": "r²SCAN+rVV10", "program": "our DFT code"}, "notes": ["The values with spin–orbit coupling rest on a further run, with no atom moved. All the others leave it out. In our tests on six compounds, our DFT code and VASP differed by 0.01 eV per atom on average in the coupling's effect on the formation energy.", "The hull is built from a list of measured and predicted phases of these elements, in the same method. Most of those were relaxed by a learned potential and then loosely by DFT, which in a few left the potential's cell as it was.", "Without spin–orbit coupling, which lowers free atoms of Tl, Pb, Bi and Po, the cohesive energy is too high.", "A label such as Tl1 counts that element's sites, in the structure's order.", "The formation energy is relative to hcp Tl, trigonal Te and trigonal Se.", "Our list of phases has no other structure of this formula, so none was compared."], "caution": "Some of these results are doubtful; see the notes after them.", "structure": {"cell": {"a": 4.557, "b": 14.99, "c": 13.315}, "sites": [["Tl", "4a", 0, 0, 0], ["Tl", "4c", 0, 0.456, 0.25], ["Tl", "8f", 0, 0.2723, 0.6241], ["Te", "4c", 0, 0.0779, 0.25], ["Se", "8f", 0, 0.3589, 0.0788]], "relaxed_in": "r²SCAN+rVV10", "before_relaxation": {"source": "a calculated one from the Alexandria database", "space_group": "Cmcm", "cell": {"a": 4.623, "b": 15.242, "c": 13.633}, "sites": [["Tl", "4a", 0, 0, 0], ["Tl", "4c", 0, 0.4565, 0.25], ["Tl", "8f", 0, 0.2734, 0.6215], ["Te", "4c", 0, 0.0789, 0.25], ["Se", "8f", 0, 0.3593, 0.0798]]}}, "values": {"formation_energy_eV_per_atom": -0.342, "energy_above_hull_meV_per_atom": 32, "cohesive_energy_eV_per_atom": 2.82, "band_gap_eV": 0.0, "states_at_fermi_level_per_eV_per_atom": 0.13, "unenhanced_sommerfeld_coefficient_mJ_per_K2_per_mol_of_atoms": 0.32, "density_g_per_cm3": 8.05, "volume_Å3_per_atom": 32.49, "magnetic_order": "none", "formation_energy_with_spin_orbit_eV_per_atom": -0.293, "band_gap_with_spin_orbit_eV": 0.0, "states_at_fermi_level_with_spin_orbit_per_eV_per_atom": 0.11, "dimensions_of_bonding": 3, "is_polar": false, "nearest_neighbours_Å": {"Tl–Se": 2.7, "Tl–Te": 2.92}, "neighbours": {"Tl1": "4 Se at 3.28 Å and 2 Te at 3.53 Å [TlSe₄Te₂ octahedron, angles 85 to 95°]", "Tl2": "2 Se at 2.70 Å and 2 Te at 2.92 Å [TlSe₂Te₂ tetrahedron, angles 103 to 115°]", "Tl3": "3 Se (1 at 3.00 and 2 at 3.07 Å), 1 Tl at 3.35 Å and 2 Te at 3.61 Å", "Te": "8 Tl (2 at 2.92, 2 at 3.53 and 4 at 3.61 Å, the nearest two 103° apart)", "Se": "6 Tl at 2.70 to 3.28 Å"}, "lowest_mixture_of_other_formulas": [{"formula": "Tl5TeSe2", "space_group": "I4/mcm", "share_of_atoms": 0.714, "formation_energy_eV_per_atom": -0.396, "structure_is_by_analogy": true}, {"formula": "Tl4TeSe4", "space_group": "C2", "share_of_atoms": 0.241, "formation_energy_eV_per_atom": -0.336, "structure_is_by_analogy": true}, {"formula": "Tl2Te3", "space_group": "C2/c", "share_of_atoms": 0.045, "formation_energy_eV_per_atom": -0.224, "structure_is_from": "the Materials Project"}], "energy_above_that_mixture_meV_per_atom": 32}, "notes_on_the_results": {"notes": ["DFT reaches this structure both by itself and after a learned potential has taken the relaxation's first steps. No distortion of lower symmetry was looked for, except any that an order of spins or orbitals brings, so the crystal may be unstable against one.", "The states at the Fermi level are averaged over about 0.1 eV. Its bands overlap so little that this average may be what gives it most of them, so they and the Sommerfeld coefficient are only rough.", "Through its 2 Te and 4 Se, Tl1 shares edges with 12 Tl, and corners with 10 Tl (Tl–Se/Te–Tl 130 to 172°). Through its 2 Te and 2 Se, Tl2 shares edges with 6 Tl, and corners with 12 Tl (Tl–Se/Te–Tl 100 to 173°). Through its 2 Te and 3 Se, Tl3 shares edges with 9 Tl, and corners with 11 Tl (Tl–Se/Te–Tl 100 to 173°).", "No moments survive from a start with parallel spins.", "It has no gap, as the valence and conduction bands overlap, by at least 0.18 eV.", "With spin–orbit coupling it has no gap, as the valence and conduction bands overlap by at least 0.13 eV. Without it there is none, as they overlap by at least 0.18 eV. The two overlaps come from different k-points, so a change in them needn't all be the coupling's.", "Its bands, in r²SCAN+rVV10, touch or overlap only slightly, and that functional can close a real gap."], "on_the_method": {"known_error": "On compounds with a large volume per atom in our tests, it missed measured formation enthalpies by 0.06 eV per atom and volumes by 1.7% on average. Its competing phases and elements may have used any of our builds. Put on one zero, their energies agreed within 0.13 meV per atom in nine of ten, but about one magnetic run in fifty ended in another state."}}, "run_times": {"relaxation_and_ground_state": ["The learned potential PET-MAD, first guess at the structure, which DFT may not use (14 atoms): 15 s on 4 vCPUs (AMD EPYC).", "Our DFT code, r²SCAN+rVV10 single point, 3 runs (14 atoms): from 12 s (80 k-points, light settings) to 19 s (24 k-points, spin-polarised) on 4 vCPUs (AMD EPYC), summing to 50 s.", "Our DFT code, r²SCAN+rVV10 single point (14 atoms, 80 k-points, spin-polarised, light settings): 6 s on 16 vCPUs (AMD EPYC).", "Our DFT code, r²SCAN+rVV10 relaxation, 4 runs (14 atoms): from 10 s (40 k-points, 5 steps) to 53 s (192 k-points, 5 steps) on 16 vCPUs, summing to 1.9 min.", "Our DFT code, r²SCAN+rVV10 single point with band energies, 3 runs (14 atoms, 96 k-points): from 10 s (bands at 36 k-points) to 33 s (bands at 118 k-points) on 16 vCPUs, summing to 55 s.", "Our DFT code, r²SCAN+rVV10 single point with density of states (14 atoms, 81 k-points, 648-point k-mesh for the density of states): 13 s on 16 vCPUs (AMD EPYC).", "Our DFT code, r²SCAN+rVV10+SOC single point with density of states (14 atoms, 81 k-points, 648-point k-mesh for the density of states): 2.5 min on 16 vCPUs (Intel Xeon).", "Our DFT code, r²SCAN+rVV10+SOC single point with band energies (14 atoms, 81 k-points, bands at 13 k-points): 42 s on 16 vCPUs (Intel Xeon).", "Together these used 1.8 vCPU-hours."]}}